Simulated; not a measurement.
{"formula": "Y2Zr2O7", "space_group": "Fd-3m", "property": "quasiparticle band gap", "method": {"name": "G₀W₀ from r²SCAN, without phonons or spin–orbit coupling, but for the values that name the coupling", "program": "dft", "known_error": "In our tests on 47 oxides of early transition metals, G₀W₀ from r²SCAN was nearly always too wide: by 0.3 eV on average against ten band gaps, and by 1.2 against 37 edges of absorption. With Ti, V or Cr that is probably partly because our basis is incomplete."}, "notes": ["For the gap with spin–orbit coupling, each band edge is moved as the coupling moves it in r²SCAN.", "Excitons absorb light below this gap: by some tens of meV in a covalent semiconductor, by up to several tenths of an eV in an oxide, and by 1 to 4 eV where molecular ions or separate groups, such as NO₂⁻ or VO₄³⁻, hold them.", "The DFT code gives the quasiparticle levels, and our own scripts extrapolate them in plane waves and k-points and interpolate them onto a denser mesh of k-points."], "caution": "Some of these results are doubtful; see the notes after them.", "values": {"band_gap_eV": 4.94, "gap_type": "indirect, but nearly direct", "valence_top_at": "X", "conduction_bottom_at": "Γ", "least_direct_gap_eV": 4.98, "least_direct_gap_at": "Γ", "numerical_error_eV": 0.09, "quasiparticle_weight_at_valence_top": 0.77, "quasiparticle_weight_at_conduction_bottom": 0.82, "gap_between_the_same_states_in_r²SCAN_eV": 3.4, "gap_between_the_same_states_with_bare_exchange_eV": 13.1, "band_gap_with_spin_orbit_eV": 4.94, "least_direct_gap_with_spin_orbit_eV": 4.96}, "structure": {"origin_choice": 2, "cell": {"a": 10.493}, "sites": [["Y", "16c", 0, 0, 0], ["Zr", "16d", 0.5, 0.5, 0.5], ["O", "8a", 0.125, 0.125, 0.125], ["O", "48f", 0.4099, 0.125, 0.125]], "relaxed_in": "r²SCAN", "starting_structure": "a calculated one from the Materials Project"}, "ground_state": {"method": "r²SCAN", "program": "dft", "energy_above_hull_meV_per_atom": 55, "band_gap_eV": 3.4, "magnetic_order": "none"}, "notes_on_the_results": {"notes": ["Those differ slightly, which adds to the error of any difference between the runs, and can by itself fail a check.", "Other k-points, in another valley or along a flat band, lie so near an edge in energy that whether the gap is direct is too close to tell. Taken at face value, the valence band is 0.04 eV lower at Γ than at X.", "On 16 k-points, with the screening and the empty bands cut off at 100 eV, G₀W₀'s gap is an unconverged 4.50 eV. Extrapolating the mesh, from 8 and 16 points, changes that by 0.00 eV. Extrapolating the basis, by runs with harder PAW files and cutoffs of up to 260 eV on a coarser mesh, and by a remainder that is fitted to higher cutoffs in small cells, changes it by +0.44 eV. The numerical error is about ±0.09 eV, mostly from the basis.", "Spin–orbit coupling changes r²SCAN's gap by under 0.02 eV.", "The remaining notes are on the crystal's structure and ground state.", "Learned potentials relaxed some other structures of this formula and put them higher, and DFT didn't calculate them, so one may still be lower."]}, "run_times": {"this_property": ["G₀W₀@r²SCAN quasiparticle energies with their ground state, 3 runs (22 atoms, 744 bands, 100 eV screening cutoff): from 18 s (4 k-points) to 45 s (16 k-points) on 4 vCPUs, summing to 92 s.", "G₀W₀@r²SCAN quasiparticle energies with their ground state, 2 runs (22 atoms, 4 k-points): 4.8 min (794 bands, 105 eV screening cutoff) and 28 min (1,478 bands, 165 eV screening cutoff) on 4 vCPUs (AMD EPYC).", "G₀W₀@r²SCAN quasiparticle energies with their ground state (22 atoms, 4 k-points, 2,838 bands, 260 eV screening cutoff): 9.5 min on 16 vCPUs (AMD EPYC).", "r²SCAN single point with band energies (22 atoms, 3×3×3 k-mesh, bands at 1 k-point): 4 s on 4 vCPUs (Intel Xeon 6975P-C).", "r²SCAN+SOC single point with band energies (22 atoms, 3×3×3 k-mesh, with a search for the band edges over many further k-points): 7 s on 16 vCPUs (AMD EPYC).", "Together these used 4.9 vCPU-hours."]}}